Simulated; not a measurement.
{"formula": "Ba4AgF10", "space_group": "R-3m", "property": "Bader charges", "method": {"name": "r²SCAN, with Bader's analysis of the density", "program": "our DFT code", "known_error": "In our tests on over 100 crystals, our DFT code's and VASP's mean charges of an element differed by 0.01 e in the median, and by about 0.3 e at most, in perchlorates, where our DFT code's match a calculation with all the electrons."}, "notes": ["Sites are numbered by element in the order of the structure's list, and are given only where an element's atoms differ by 0.05 e or more.", "A Bader charge is not an oxidation state: in a salt it's usually smaller, and in an alloy it also counts how the atoms share the space.", "Our own script averages the atoms' charges, and gives any maximum of the density on a bond between two like atoms of a non-metal or metalloid to those atoms.", "The remaining notes are on the crystal's structure and ground state.", "r²SCAN can choose the wrong magnetic order, or give one to a crystal that really has none."], "caution": "The crystal's structure or ground state is in some doubt; see the notes after the results.", "structure": {"cell": {"a": 4.363, "c": 50.384}, "sites": [["Ag", "3a", 0, 0, 0], ["Ba", "6c", 0, 0, 0.2023], ["Ba", "6c", 0, 0, 0.3928], ["F", "6c", 0, 0, 0.0414], ["F", "6c", 0, 0, 0.149], ["F", "6c", 0, 0, 0.2559], ["F", "6c", 0, 0, 0.3427], ["F", "6c", 0, 0, 0.4466]], "relaxed_in": "r²SCAN", "starting_structure": "a calculated one from the Alexandria database"}, "values": {"mean_charges_e": {"Ag": 1.28, "Ba": 1.72, "F": -0.81}, "charges_of_unlike_sites_e": {"F1": -0.75, "F2": -0.86, "F3": -0.86, "F4": -0.75, "F5": -0.86}, "mean_basin_volumes_Å3": {"Ag": 15.7, "Ba": 24.0, "F": 15.8}}, "ground_state": {"method": "r²SCAN", "program": "our DFT code", "energy_above_hull_meV_per_atom": 55, "magnetic_order": "ferromagnetic", "kind_of_order_is_decided_in_this_method": false}, "notes_on_the_results": {"notes": ["The basins leave out 2% of the cell, where the density is under 0.001 electrons per bohr³.", "The remaining notes are on the crystal's structure and ground state.", "The magnetic order is undecided, since the lowest states are too close to rank with confidence.", "Without a U, the gap in r²SCAN of a compound with moments on an open d shell can be several times too narrow."]}, "run_times": {"this_property": ["Our DFT code, r²SCAN single point with Bader charges (15 atoms, 200 k-points, spin-polarised): 22 s on 16 vCPUs (AMD EPYC)."]}}